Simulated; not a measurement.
{"formula": "Mn(H2SO4)2(HSO4)2", "space_group": "P2_1/c", "property": "dielectric response", "method": {"name": "r²SCAN+U+rVV10 (U = 1.7 eV on Mn) finite displacements for the vibrations and the Born charges, by forces and Berry phases, and HSE06 perturbation theory for the electronic permittivity, at 0 K, in its magnetic order", "program": "dft", "known_error": "In our tests of this method on magnetic insulators in which HSE06 gave a value, most of them with a U, the electronic permittivity was typically 5% from the measured one (12 crystals, whose mean errors reached 10%), and the static one typically 7% (15, many measured at room temperature, whose mean errors reached 21%), but no tested crystal was molecular or hydrogen-bonded or was made of layers or chains."}, "notes": ["Perturbation theory here doesn't take r²SCAN with spin, so the electronic permittivity is HSE06's, on the same structure.", "Any group that turns in the real crystal, and would add to the static permittivity, is held here in one orientation.", "The indices and the reflectance, at normal incidence, hold well below the gap and above the vibrations, and the polarisability is by Clausius and Mossotti's relation. A single permittivity is a mean over directions, and the single index and the reflectance follow from the mean electronic permittivity. The principal indices are listed lowest first, and the birefringence is their spread.", "Tensors have x along a and y in the plane of a and b, and a Born tensor is that of the atom at its site's listed position, with a row for each direction of the field. An element's sites are numbered in the structure's order.", "The listed frequencies are harmonic, at Γ and transverse, with each degenerate set given once. Stability away from Γ wasn't calculated.", "The remaining notes are on the crystal's structure and ground state.", "In our tests on oxides of divalent Mn or Ni, the gap in r²SCAN with a U was mostly too narrow, by up to 1.8 eV.", "r²SCAN+U+rVV10 can choose the wrong magnetic order, or give one to a crystal that really has none."], "caution": "Some of these results are doubtful; see the notes after them.", "values": {"static_permittivity": 5.15, "electronic_permittivity": 2.35, "ionic_permittivity": 2.8, "refractive_index": 1.53, "principal_refractive_indices": [1.491, 1.542, 1.564], "birefringence": 0.072, "reflectance_below_the_gap": 0.044, "electronic_polarisability_Å3_per_formula_unit": 21.6, "static_permittivity_tensor": [[5.31, 0, -0.17], [0, 6.37, 0], [-0.17, 0, 3.77]], "electronic_permittivity_tensor": [[2.36, 0, -0.05], [0, 2.45, 0], [-0.05, 0, 2.24]], "born_charges_e": [{"site": "Mn", "mean": 2.63, "tensor": [[2.8, -0.37, 0.04], [0.01, 2.59, 0.02], [-0.3, -0.05, 2.5]]}, {"site": "H1", "mean": 0.85, "tensor": [[1.24, -0.58, -0.44], [-0.9, 0.94, 0.5], [-0.08, 0.09, 0.37]]}, {"site": "H2", "mean": 0.78, "tensor": [[0.42, -0.31, -0.1], [-0.08, 1.51, 0.17], [-0.04, 0.01, 0.4]]}, {"site": "H3", "mean": 0.89, "tensor": [[1.06, -0.68, -0.3], [-0.87, 1.2, 0.38], [-0.15, 0.17, 0.42]]}, {"site": "S1", "mean": 3.42, "tensor": [[3.36, -0.05, 0.28], [0.05, 3.68, 0.2], [-0.22, -0.14, 3.21]]}, {"site": "S2", "mean": 3.61, "tensor": [[3.55, 0.12, -0.16], [-0.06, 3.9, -0.06], [0.17, -0.09, 3.38]]}, {"site": "O1", "mean": -1.31, "tensor": [[-1.24, 0.44, 0.31], [0.53, -1.58, -0.52], [0.43, -0.5, -1.11]]}, {"site": "O2", "mean": -1.3, "tensor": [[-1.38, -0.72, -0.08], [-0.86, -1.64, -0.11], [-0.2, -0.38, -0.88]]}, {"site": "O3", "mean": -1.26, "tensor": [[-1.15, 0.35, 0.36], [0.38, -1.53, -0.48], [0.42, -0.26, -1.1]]}, {"site": "O4", "mean": -1.25, "tensor": [[-0.79, -0.31, -0.18], [-0.18, -1.61, -0.48], [-0.24, -0.48, -1.36]]}, {"site": "O5", "mean": -1.43, "tensor": [[-1.66, -0.42, 0.74], [-0.39, -1.13, 0.37], [0.65, 0.35, -1.49]]}, {"site": "O6", "mean": -1.41, "tensor": [[-2.08, -0.38, -0.42], [-0.34, -1.03, -0.2], [-0.41, -0.2, -1.11]]}, {"site": "O7", "mean": -1.28, "tensor": [[-1.3, -0.63, -0.33], [-0.73, -1.42, -0.31], [-0.25, -0.24, -1.11]]}, {"site": "O8", "mean": -1.62, "tensor": [[-1.43, 0.07, 0.3], [0.21, -2.58, 0.3], [0.07, 0.34, -0.86]]}], "infrared_active_frequencies_cm-1": [34, 50, 61, 71, 77, 82, 87, 98, 100, 100, 105, 112, 118, 128, 129, 148, 164, 174, 187, 198, 213, 233, 235, 237, 248, 265, 270, 402, 409, 416, 417, 430, 433, 437, 449, 537, 537, 542, 546, 554, 562, 570, 571, 577, 581, 615, 620, 711, 711, 809, 816, 889, 901, 906, 911, 917, 925, 981, 1001, 1044, 1063, 1138, 1152, 1177, 1216, 1220, 1223, 1248, 1254, 1287, 1288, 1308, 1315, 1340, 1358, 2701, 2708, 2889, 2892, 3131, 3164], "permittivity_that_each_adds": [0.0, 0.11, 0.02, 0.1, 0.03, 0.01, 0.01, 0.05, 0.03, 0.03, 0.08, 0.07, 0.01, 0.0, 0.02, 0.17, 0.03, 0.16, 0.06, 0.01, 0.1, 0.31, 0.07, 0.09, 0.0, 0.03, 0.1, 0.04, 0.0, 0.02, 0.0, 0.06, 0.01, 0.01, 0.01, 0.07, 0.03, 0.0, 0.05, 0.0, 0.01, 0.0, 0.0, 0.0, 0.0, 0.02, 0.0, 0.0, 0.05, 0.04, 0.0, 0.0, 0.02, 0.01, 0.0, 0.0, 0.02, 0.06, 0.0, 0.09, 0.01, 0.01, 0.09, 0.01, 0.04, 0.0, 0.04, 0.0, 0.01, 0.0, 0.03, 0.0, 0.0, 0.02, 0.0, 0.06, 0.0, 0.0, 0.07, 0.01, 0.0], "other_optical_frequencies_cm-1": [49, 63, 63, 71, 76, 89, 89, 106, 106, 116, 121, 122, 132, 142, 147, 148, 170, 181, 195, 209, 223, 228, 235, 250, 404, 405, 413, 415, 441, 442, 444, 450, 537, 541, 545, 550, 558, 563, 568, 571, 581, 587, 613, 615, 776, 776, 808, 817, 892, 908, 912, 924, 925, 929, 981, 1002, 1058, 1083, 1150, 1178, 1207, 1214, 1215, 1226, 1260, 1262, 1284, 1297, 1308, 1321, 1343, 1367, 2701, 2709, 2870, 2995, 3109, 3110], "highest_polar_longitudinal_frequency_cm-1": 3166}, "structure": {"cell": {"a": 5.104, "b": 15.274, "c": 7.752, "beta": 104.93}, "sites": [["Mn", "2a", 0, 0, 0], ["H", "4e", 0.1539, 0.2267, 0.7915], ["H", "4e", 0.2745, 0.5254, 0.0875], ["H", "4e", 0.4566, 0.7404, 0.8662], ["S", "4e", 0.1407, 0.6698, 0.2498], ["S", "4e", 0.4173, 0.0858, 0.7497], ["O", "4e", 0.0258, 0.1137, 0.1726], ["O", "4e", 0.0328, 0.2429, 0.3584], ["O", "4e", 0.2855, 0.6302, 0.1335], ["O", "4e", 0.2678, 0.0397, 0.5734], ["O", "4e", 0.3005, 0.0576, 0.8925], ["O", "4e", 0.2947, 0.5661, 0.7144], ["O", "4e", 0.3378, 0.7151, 0.4079], ["O", "4e", 0.36, 0.179, 0.7071]], "relaxed_in": "r²SCAN+U+rVV10 (U = 1.7 eV on Mn)", "starting_structure": "a calculated one from the Materials Project"}, "ground_state": {"method": "r²SCAN+U+rVV10", "program": "dft", "energy_above_hull_meV_per_atom": 0, "magnetic_order": "ferromagnetic", "kind_of_order_is_decided_in_this_method": false}, "notes_on_the_results": {"notes": ["Of the 2.80 that the ions add to the mean permittivity, 0.31 comes from the vibration at 233 cm⁻¹ (kinetic energy 62% O and 28% Mn). The lowest vibration that adds 0.1 or more is at 50 cm⁻¹ (60% O, 22% S and 17% Mn), and adds 0.11. The polar vibrations' mean frequency, weighted by what each adds and taken over inverse squares, is 145 cm⁻¹.", "The lowest optical vibration's kinetic energy is 58% O, 28% S and 13% Mn, and the highest one's 94% H.", "A proton lies in a short hydrogen bond, which harmonic vibrations describe poorly.", "The structure's symmetry forbids piezoelectricity.", "For comparison, the crystal was relaxed again and calculated wholly in PBEsol, with a U of 3.9 eV on Mn, without dispersion forces. Its volume there is 16.0% larger. Its gap on the k-mesh is then 5.12 eV. That gives a mean electronic permittivity of 2.28 and a static one of 5.18, with the lowest vibration at 24 cm⁻¹. That relaxation, and any run in PBEsol with phonons or Berry phases, count in this record's times, but not in its values.", "The remaining notes are on the crystal's structure and ground state.", "The magnetic order is undecided, since the lowest states are too close to rank with confidence.", "The gap depends on the order: in r²SCAN+U+rVV10 and on the same k-points, another state, with opposed spins and no net moment, has a gap that is 0.24 eV wider."]}, "run_times": {"this_property": ["r²SCAN+U+rVV10 finite-difference Γ-point phonons with their ground state (54 atoms, 20 k-points, spin-polarised): 40 min on 16 vCPUs (Intel Xeon).", "r²SCAN+U+rVV10 single point with Berry-phase polarisation, 82 runs (54 atoms, 30 k-points, spin-polarised): 21 to 85 s each on 16 vCPUs, summing to 64 min.", "HSE06 single point (54 atoms, 6 k-points, spin-polarised): 85 s on 16 vCPUs (Intel Xeon).", "HSE06 DFPT permittivity and Born charges with their ground state (54 atoms, 6 k-points, further k-points of its own for the field's response, spin-polarised): 17 min on 32 vCPUs (Intel Xeon).", "PBEsol+U single point (54 atoms, 20 k-points, spin-polarised): 17 s on 16 vCPUs (AMD EPYC).", "PBEsol+U relaxation, 3 runs (54 atoms, spin-polarised): from 17 s (16 k-points, 2 steps) to 57 s (20 k-points, 13 steps) on 16 vCPUs (AMD EPYC), summing to 1.8 min.", "PBEsol+U single point with band energies, 2 runs (54 atoms, 64 k-points, spin-polarised): 40 s (bands at 20 k-points) and 48 s (bands at 47 k-points) on 16 vCPUs (AMD EPYC).", "PBEsol+U DFPT Γ-point phonons, permittivity and Born charges with their ground state (54 atoms, 16 k-points, further k-points of its own for the field's response, spin-polarised): 10 min on 16 vCPUs (Intel Xeon).", "Together these used 41 vCPU-hours."]}}